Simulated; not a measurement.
{"formula": "W2MoSe6", "space_group": "P-6m2", "property": "point defect", "of": {"defect": "Re on W's site"}, "method": {"name": "HSE06 supercell at one k-point, with the atoms held where r²SCAN+rVV10 left them after a search in PBEsol, and corrected for its size", "program": "VASP 6.6.1, with our DFT code for the band gap and the permittivities, and pydefect 0.10.1 for the correction"}, "notes": ["Charges from +3 to −1 were calculated, in a supercell of 81 atoms whose images lie 9.9 Å apart. There, at one mean-value k-point, away from Γ, VASP relaxed 18 defect structures with PBEsol, and then, with r²SCAN+rVV10, the best at each charge that the defect held. A relaxation stops, often at its first step in the second functional, once it is predicted to gain under 4 meV more in the first or 8 meV in the second, and that gain is counted. One that runs out of steps may have up to 50 meV left. The size correction (after Kumagai and Oba) uses a static permittivity of 5.6 to 14.7 by axis.", "Spin–orbit coupling is left out, though it is strong in the 5d shell of Re, so any level or spin that involves that shell is less sure.", "The remaining notes are on the crystal's structure and ground state.", "The gap in r²SCAN+rVV10 is typically 20 to 30% too narrow, by our tests."], "caution": "Some of these results are doubtful; see the notes after them.", "structure": {"cell": {"a": 3.301, "c": 20.302}, "sites": [["W", "2g", 0, 0, 0.3232], ["Mo", "1c", "1/3", "2/3", 0], ["Se", "2g", 0, 0, 0.0817], ["Se", "2h", "1/3", "2/3", 0.2412], ["Se", "2h", "1/3", "2/3", 0.4052]], "relaxed_in": "r²SCAN+rVV10", "starting_structure": "a calculated one from the Alexandria database"}, "values": {"stable_charges": null, "transition_levels": null}, "ground_state": {"method": "r²SCAN+rVV10", "program": "our DFT code", "energy_above_hull_meV_per_atom": 11, "magnetic_order": "none"}, "notes_on_the_results": {"notes": ["VASP then ran HSE06 on four of the defect's structures and on the perfect cell, with the atoms held. Those are the states that were stable in r²SCAN or might become so, with any other spin that lay lowest in PBEsol but that neither of the two could hold, and the hybrid hasn't tested any other charge. The valence-band top is the perfect cell's highest level, moved by r²SCAN's step from its k-point to the true top, and the gap of 1.5 eV is HSE06's by our DFT code. These values leave out spin–orbit coupling, which narrows the ground state's gap by 0.08 eV.", "Its levels in HSE06 aren't settled, since not every run finished soundly.", "Counting from the valence-band top, the study from r²SCAN+rVV10's energies, in the same gap, has (+1/0) at 1.05 eV; (0/−1) unsettled at 1.44 eV. That study's energy at a charge of 0 isn't plain r²SCAN's, whose self-interaction tends to spread a carrier. The trapped electron's energy is taken from its orbital, as calculated in the same structure without that carrier. Not all of that study's levels are settled.", "These further numbers aren't settled. HSE06 has only a state at a charge of +1, and so no level.", "The remaining notes are on the crystal's structure and ground state.", "The crystal lies 11 meV per atom above another structure of this formula, one from our own calculations in space group Cmcm."], "on_the_method": {"known_error": "Twenty donors' levels were 0.13 eV from measured ones on average, but the eight deeper than 0.1 eV were 0.3 off and the worst 1.2."}}, "run_times": {"this_property": ["Our DFT code, r²SCAN single point, 2 runs (9 atoms): 13 s (98 k-points) and 17 s (242 k-points) on 4 vCPUs (AMD EPYC).", "Our DFT code, r²SCAN single point with band energies, 2 runs (9 atoms, 98 k-points): 18 s (bands at 23 k-points) and 23 s (bands at 47 k-points) on 4 vCPUs (AMD EPYC).", "Our DFT code, HSE06 single point with band energies (9 atoms, 128 k-points, bands at 3 k-points): 95 s on 16 vCPUs (Intel Xeon).", "Our DFT code, r²SCAN single point with band energies (9 atoms, 162 k-points, bands at 4 k-points): 18 s on 4 vCPUs (Intel Xeon).", "Our DFT code, r²SCAN DFPT Γ-point phonons, permittivity and Born charges with their ground state (9 atoms, 200 k-points, further k-points of its own for the field's response): 99 s on 16 vCPUs (Intel Xeon).", "pydefect, finite-size charge corrections, 24 runs: 2 to 6 s each on 4 vCPUs, summing to 65 s.", "Its runs, timed or not, include those on the perfect crystal, and the semilocal search for the defect's structures."]}}